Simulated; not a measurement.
{"series": "on α-cristobalite SiO₂(101) with 4.9 single silanols per nm²: first MEt₃ binds at O–H and loses Et as C₂H₆; and in this step the grafted group's Et gives a hydrogen to the central atom and leaves", "what_changes": "the central atom M", "about": "These values are gathered from the members' own records, and the series may have further members that aren't given here. A pair of members is compared in the methods that have both. The methods disagree on it if two put it in opposite orders, each by more than any stated margin, and it's otherwise too close to tell if one is within that margin. Signs are counted likewise. A percentage is null where the mean size is within the margin. Agreement between methods doesn't show that they're right.", "quantities": [{"quantity": "the barrier from the lowest earlier minimum on the surface to the saddle, in eV", "methods_and_checks": ["Plane-wave PAW DFT on slabs in the DFT code, with no zero-point terms. A learned potential proposed the structures, r²SCAN+rVV10 converged them, and any other method is a single point on those. This sort of step hasn't been checked against measurements. Where 17 of our saddles' energies from the gas were set against experiments, mostly for small molecules on silicon and metals, r²SCAN+rVV10 was off by 0.38 eV on average (70% of their mean size), and too low in 16. On the same structures the error was 0.30 eV (55%) in rev-vdW-DF2, 0.28 eV (51%) in RPBE. RPBE has no dispersion term, so can put a state that dispersion binds, as it does a large adsorbed molecule, far too high. The methods' agreement is therefore also counted without it. A value “on a cluster” is a hybrid's on the slab, corrected to the named method on a cluster that is cut from it, and so isn't independent of that hybrid's."], "members": [{"member": "Al", "r²SCAN+rVV10": 2.01, "CCSD(T) on a cluster": 2.24, "HSE06-D3(BJ)": 2.05, "rev-vdW-DF2": 1.86, "RPBE": 1.67, "ωB97M-V": 2.2}, {"member": "Ga", "r²SCAN+rVV10": 2.03, "CCSD(T) on a cluster": 2.21, "HSE06-D3(BJ)": 2.09, "rev-vdW-DF2": 1.94, "RPBE": 1.8, "ωB97M-V": 2.22}], "agreement": {"margin": 0.03, "all methods but CCSD(T) on a cluster and RPBE": {"on_each_member's_sign": {"agree": 2, "disagree": 0}, "on_each_pair's_order": {"agree": 0, "disagree": 0, "too_close_to_tell": 1}}, "all methods": {"on_each_member's_sign": {"agree": 2, "disagree": 0}, "on_each_pair's_order": {"agree": 0, "disagree": 0, "too_close_to_tell": 1}}, "HSE06-D3(BJ) against r²SCAN+rVV10": {"on_each_member's_sign": {"agree": 2, "disagree": 0}, "on_each_pair's_order": {"agree": 0, "disagree": 0, "too_close_to_tell": 1}, "mean_difference": 0.05, "mean_absolute_difference_as_percent_of_the_mean_size": 2.5, "mean_absolute_difference_in_changes_between_members_as_percent_of_their_mean_size": null}, "rev-vdW-DF2 against r²SCAN+rVV10": {"on_each_member's_sign": {"agree": 2, "disagree": 0}, "on_each_pair's_order": {"agree": 0, "disagree": 0, "too_close_to_tell": 1}, "mean_difference": -0.12, "mean_absolute_difference_as_percent_of_the_mean_size": 5.9, "mean_absolute_difference_in_changes_between_members_as_percent_of_their_mean_size": null}, "ωB97M-V against r²SCAN+rVV10": {"on_each_member's_sign": {"agree": 2, "disagree": 0}, "on_each_pair's_order": {"agree": 0, "disagree": 0, "too_close_to_tell": 1}, "mean_difference": 0.19, "mean_absolute_difference_as_percent_of_the_mean_size": 9.4, "mean_absolute_difference_in_changes_between_members_as_percent_of_their_mean_size": null}, "CCSD(T) on a cluster against r²SCAN+rVV10": {"on_each_member's_sign": {"agree": 2, "disagree": 0}, "on_each_pair's_order": {"agree": 0, "disagree": 0, "too_close_to_tell": 1}, "mean_difference": 0.205, "mean_absolute_difference_as_percent_of_the_mean_size": 10.1, "mean_absolute_difference_in_changes_between_members_as_percent_of_their_mean_size": null}, "RPBE against r²SCAN+rVV10": {"on_each_member's_sign": {"agree": 2, "disagree": 0}, "on_each_pair's_order": {"agree": 0, "disagree": 0, "too_close_to_tell": 1}, "mean_difference": -0.285, "mean_absolute_difference_as_percent_of_the_mean_size": 14.1, "mean_absolute_difference_in_changes_between_members_as_percent_of_their_mean_size": null}}}, {"quantity": "the largest rise on the whole way from the reactants to the products, any desorption included, in eV", "methods_and_checks": ["Plane-wave PAW DFT on slabs in the DFT code, with no zero-point terms. A learned potential proposed the structures, r²SCAN+rVV10 converged them, and any other method is a single point on those. This sort of step hasn't been checked against measurements. Where 17 of our saddles' energies from the gas were set against experiments, mostly for small molecules on silicon and metals, r²SCAN+rVV10 was off by 0.38 eV on average (70% of their mean size), and too low in 16. On the same structures the error was 0.30 eV (55%) in rev-vdW-DF2, 0.28 eV (51%) in RPBE. RPBE has no dispersion term, so can put a state that dispersion binds, as it does a large adsorbed molecule, far too high. The methods' agreement is therefore also counted without it. A value “on a cluster” is a hybrid's on the slab, corrected to the named method on a cluster that is cut from it, and so isn't independent of that hybrid's."], "members": [{"member": "Al", "r²SCAN+rVV10": 2.01, "CCSD(T) on a cluster": 2.24, "HSE06-D3(BJ)": 2.05, "rev-vdW-DF2": 1.86, "RPBE": 1.67, "ωB97M-V": 2.2}, {"member": "Ga", "r²SCAN+rVV10": 2.03, "CCSD(T) on a cluster": 2.21, "HSE06-D3(BJ)": 2.09, "rev-vdW-DF2": 1.94, "RPBE": 1.8, "ωB97M-V": 2.22}], "agreement": {"margin": 0.03, "all methods but CCSD(T) on a cluster and RPBE": {"on_each_member's_sign": {"agree": 2, "disagree": 0}, "on_each_pair's_order": {"agree": 0, "disagree": 0, "too_close_to_tell": 1}}, "all methods": {"on_each_member's_sign": {"agree": 2, "disagree": 0}, "on_each_pair's_order": {"agree": 0, "disagree": 0, "too_close_to_tell": 1}}, "HSE06-D3(BJ) against r²SCAN+rVV10": {"on_each_member's_sign": {"agree": 2, "disagree": 0}, "on_each_pair's_order": {"agree": 0, "disagree": 0, "too_close_to_tell": 1}, "mean_difference": 0.05, "mean_absolute_difference_as_percent_of_the_mean_size": 2.5, "mean_absolute_difference_in_changes_between_members_as_percent_of_their_mean_size": null}, "rev-vdW-DF2 against r²SCAN+rVV10": {"on_each_member's_sign": {"agree": 2, "disagree": 0}, "on_each_pair's_order": {"agree": 0, "disagree": 0, "too_close_to_tell": 1}, "mean_difference": -0.12, "mean_absolute_difference_as_percent_of_the_mean_size": 5.9, "mean_absolute_difference_in_changes_between_members_as_percent_of_their_mean_size": null}, "ωB97M-V against r²SCAN+rVV10": {"on_each_member's_sign": {"agree": 2, "disagree": 0}, "on_each_pair's_order": {"agree": 0, "disagree": 0, "too_close_to_tell": 1}, "mean_difference": 0.19, "mean_absolute_difference_as_percent_of_the_mean_size": 9.4, "mean_absolute_difference_in_changes_between_members_as_percent_of_their_mean_size": null}, "CCSD(T) on a cluster against r²SCAN+rVV10": {"on_each_member's_sign": {"agree": 2, "disagree": 0}, "on_each_pair's_order": {"agree": 0, "disagree": 0, "too_close_to_tell": 1}, "mean_difference": 0.205, "mean_absolute_difference_as_percent_of_the_mean_size": 10.1, "mean_absolute_difference_in_changes_between_members_as_percent_of_their_mean_size": null}, "RPBE against r²SCAN+rVV10": {"on_each_member's_sign": {"agree": 2, "disagree": 0}, "on_each_pair's_order": {"agree": 0, "disagree": 0, "too_close_to_tell": 1}, "mean_difference": -0.285, "mean_absolute_difference_as_percent_of_the_mean_size": 14.1, "mean_absolute_difference_in_changes_between_members_as_percent_of_their_mean_size": null}}}, {"quantity": "the reaction energy, in eV", "methods_and_checks": ["Plane-wave PAW DFT on slabs in the DFT code, with no zero-point terms. A learned potential proposed the structures, r²SCAN+rVV10 converged them, and any other method is a single point on those. This sort of step hasn't been checked against measurements. Where 17 of our saddles' energies from the gas were set against experiments, mostly for small molecules on silicon and metals, r²SCAN+rVV10 was off by 0.38 eV on average (70% of their mean size), and too low in 16. On the same structures the error was 0.30 eV (55%) in rev-vdW-DF2, 0.28 eV (51%) in RPBE. RPBE has no dispersion term, so can put a state that dispersion binds, as it does a large adsorbed molecule, far too high. The methods' agreement is therefore also counted without it. A value “on a cluster” is a hybrid's on the slab, corrected to the named method on a cluster that is cut from it, and so isn't independent of that hybrid's."], "members": [{"member": "Al", "r²SCAN+rVV10": 1.42, "HSE06-D3(BJ)": 1.46, "rev-vdW-DF2": 1.23, "RPBE": 0.86, "ωB97M-V": 1.36}, {"member": "Ga", "r²SCAN+rVV10": 1.43, "HSE06-D3(BJ)": 1.47, "rev-vdW-DF2": 1.29, "RPBE": 0.83, "ωB97M-V": 1.38}], "agreement": {"margin": 0.03, "all methods but RPBE": {"on_each_member's_sign": {"agree": 2, "disagree": 0}, "on_each_pair's_order": {"agree": 0, "disagree": 0, "too_close_to_tell": 1}}, "all methods": {"on_each_member's_sign": {"agree": 2, "disagree": 0}, "on_each_pair's_order": {"agree": 0, "disagree": 0, "too_close_to_tell": 1}}, "HSE06-D3(BJ) against r²SCAN+rVV10": {"on_each_member's_sign": {"agree": 2, "disagree": 0}, "on_each_pair's_order": {"agree": 0, "disagree": 0, "too_close_to_tell": 1}, "mean_difference": 0.04, "mean_absolute_difference_as_percent_of_the_mean_size": 2.8, "mean_absolute_difference_in_changes_between_members_as_percent_of_their_mean_size": null}, "rev-vdW-DF2 against r²SCAN+rVV10": {"on_each_member's_sign": {"agree": 2, "disagree": 0}, "on_each_pair's_order": {"agree": 0, "disagree": 0, "too_close_to_tell": 1}, "mean_difference": -0.165, "mean_absolute_difference_as_percent_of_the_mean_size": 11.6, "mean_absolute_difference_in_changes_between_members_as_percent_of_their_mean_size": null}, "ωB97M-V against r²SCAN+rVV10": {"on_each_member's_sign": {"agree": 2, "disagree": 0}, "on_each_pair's_order": {"agree": 0, "disagree": 0, "too_close_to_tell": 1}, "mean_difference": -0.055, "mean_absolute_difference_as_percent_of_the_mean_size": 3.9, "mean_absolute_difference_in_changes_between_members_as_percent_of_their_mean_size": null}, "RPBE against r²SCAN+rVV10": {"on_each_member's_sign": {"agree": 2, "disagree": 0}, "on_each_pair's_order": {"agree": 0, "disagree": 0, "too_close_to_tell": 1}, "mean_difference": -0.58, "mean_absolute_difference_as_percent_of_the_mean_size": 40.7, "mean_absolute_difference_in_changes_between_members_as_percent_of_their_mean_size": null}}}]}